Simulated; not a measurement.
{"formula": "Y2ZnSe4", "space_group": "Fd-3m", "property": "surface energy and band edges", "of": {"face": "(1 1 0)", "terminations": ["YSe1.5 (out of YSe2), with YZnSe2 at 2.02 Å beneath it as cut", "0.5 Se (out of YSe2), with YZnSe2 at 2.00 Å beneath it as cut"]}, "method": {"name": "r²SCAN+rVV10 on a slab", "program": "dft"}, "notes": ["The cut shares one plane's atoms unevenly between the two sides, and a face that ends in a whole plane can have very different values.", "The cut breaks 7.6 Y–Se (2.84 Å) and 3.3 Zn–Se (2.49 Å) bonds per nm², for the two new faces together.", "The slab's two sides differ, so its energy and stress are their means, and any pair of numbers is in the order of the terminations.", "The slab is bare and stoichiometric. A learned potential (PET-OMat) chose its cut.", "The remaining notes are on the crystal's structure and ground state.", "A real form can lie above another if it is made at high pressure or temperature. DFT can also misrank two forms, as r²SCAN puts rutile above anatase, and hcp Co above bcc."], "caution": "Some of these results are doubtful; see the notes after them.", "values": {"mean_surface_energy_J_per_m2": null, "ionisation_energy_eV": null, "electron_affinity_eV": null}, "structure": {"origin_choice": 2, "cell": {"a": 11.412}, "sites": [["Y", "16c", 0, 0, 0], ["Zn", "8b", 0.375, 0.375, 0.375], ["Se", "32e", 0.2492, 0.2492, 0.2492]], "relaxed_in": "r²SCAN+rVV10", "starting_structure": "a calculated one from the Materials Project", "slab": {"atoms": 70, "thickness_A": 20.2, "surface_cell": {"a": 8.07, "b": 11.41, "gamma": 90.0}}}, "ground_state": {"method": "r²SCAN+rVV10", "program": "dft", "energy_above_hull_meV_per_atom": 47, "magnetic_order": "none"}, "notes_on_the_results": {"notes": ["As cut, the slab seems to have an electric field inside, from a polar cut or from charge that passes between its sides, and it wasn't relaxed. Another termination of this face needn't have one. Such a field tilts a slab's levels, and makes its energy depend on its thickness. So its figures are unreliable, and none is given as a value.", "The remaining notes are on the crystal's structure and ground state.", "Another structure of this formula, one built by analogy with a form of Y₂ZnS₄, in space group Pnma, lies 24 meV per atom below the crystal.", "At its size, the gap in r²SCAN+rVV10 is typically 20 to 40% too narrow, by our tests, and can be under half the real one."], "on_the_method": {"known_error": "None applies, since it gives no value."}}, "run_times": {"this_property": ["The learned potential PET-OMat, first guess at the structure, which DFT may not use (14 atoms): 9 s on 4 vCPUs (Intel Xeon).", "The learned potential PET-OMat, screening and relaxations of candidate slabs, 3 runs (at most 128 atoms): from 1.8 min (1 face) to 6.6 min (8 faces) on 16 vCPUs (AMD EPYC), summing to 10 min.", "r²SCAN+rVV10 single point, 22 runs: from 19 s (42 atoms, 4 k-points, cell with vacuum) to 6.1 min (84 atoms, 28 k-points, cell with vacuum) on 16 vCPUs (AMD EPYC), summing to 35 min.", "r²SCAN+rVV10 single point, 2 runs (14 atoms): 40 s (96 k-points) and 45 s (108 k-points) on 4 vCPUs (Intel Xeon).", "r²SCAN+rVV10 relaxation in a fixed cell, 6 runs (6 k-points, cell with vacuum): from 53 s (42 atoms, 6 steps) to 4.5 min (84 atoms, 10 steps) on 16 vCPUs (AMD EPYC), summing to 11 min.", "r²SCAN+rVV10 single point with band energies, 3 runs (bands at 14 k-points, cell with vacuum): from 2.5 min (70 atoms, 12 k-points) to 4.6 min (84 atoms, 8 k-points) on 16 vCPUs (AMD EPYC), summing to 9.7 min.", "r²SCAN+rVV10 single point with band energies (14 atoms, 4×4×4 k-mesh, bands at 1 k-point): 16 s on 4 vCPUs (Intel Xeon).", "HSE06 single point (14 atoms, 4×4×4 k-mesh): 30 s on 16 vCPUs (Intel Xeon).", "HSE06 single point, 3 runs (cell with vacuum): from 2.2 min (56 atoms, 2 k-points) to 3.0 min (56 atoms, 4 k-points) on 16 vCPUs (AMD EPYC), summing to 7.5 min.", "Together these used 20 vCPU-hours.", "These runs were for 6 cuts of its faces together."]}}